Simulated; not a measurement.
{"formula": "Li2O2", "space_group": "P6_3/mmc", "property": "Seebeck coefficient against doping and temperature", "of": {"carriers": "electrons"}, "method": {"name": "Boltzmann equation at a constant relaxation time, on HSE06's bands with spin–orbit coupling, as our own script fitted them to its levels and r²SCAN's", "program": "The DFT code and BoltzTraP2 26.3.1", "known_error": "In our only tests with gaps over 1 eV in r²SCAN, on three oxides and TiCoSb, whose gaps reach 2.2 eV, it fell short of all 14 measured coefficients, typically by a third."}, "notes": ["BoltzTraP2 interpolated the bands from 134 k-points that symmetry leaves distinct, and misses further points near the edges by about 1 meV.", "Each mass is that of one parabolic band with as many electrons and the same conductivity or Seebeck coefficient.", "The values without an axis are for grains of all orientations side by side.", "While one sign of carrier conducts, the coefficient depends on how the relaxation time changes with energy, and not on its length. The second set of values has scattering in proportion to the density of states, which in doped crystals missed measurements by more, nearly always falling short, and sometimes had the wrong sign.", "The highest power factor is sought among the dopings of 10¹⁷ to 10²¹ per cm³ that give the coefficient the carriers' own sign, and leave the Fermi level within 0.5 eV of the gap.", "Doping only moves the Fermi level in the static crystal's bands, which is crude at 10²¹ per cm³. Phonon drag and polarons are left out, and whether the crystal can be so doped or so heated isn't calculated.", "The remaining notes are on the crystal's structure and ground state.", "The gap in r²SCAN is typically 20 to 30% too narrow, by our tests."], "values": {"net_doping_per_cm3": [1e+18, 1e+19, 1e+20, 1e+21], "seebeck_coefficient_microvolt_per_K": {"300 K": [-531, -334, -153, -43], "600 K": [-624, -426, -234, -84], "900 K": [-680, -482, -287, -119]}, "seebeck_coefficient_with_scattering_by_density_of_states_microvolt_per_K": {"300 K": [-478, -283, -112, -22], "600 K": [-570, -373, -185, -48], "900 K": [-624, -426, -232, -73]}, "seebeck_coefficient_by_axis_microvolt_per_K": {"a": {"300 K": [-529, -333, -152, -41], "600 K": [-621, -423, -232, -81], "900 K": [-676, -478, -283, -115]}, "c": {"300 K": [-531, -335, -153, -44], "600 K": [-625, -427, -235, -85], "900 K": [-681, -483, -288, -120]}}, "conductivity_over_relaxation_time_1e18_per_ohm_m_s": {"300 K": [0.032, 0.32, 3.1, 28], "600 K": [0.03, 0.3, 3.0, 28], "900 K": [0.029, 0.29, 2.9, 27]}, "conductivity_over_relaxation_time_by_axis_1e18_per_ohm_m_s": {"a": {"300 K": [0.011, 0.11, 1.1, 9.0], "600 K": [0.01, 0.1, 1.0, 8.8], "900 K": [0.0096, 0.096, 0.94, 8.5]}, "c": {"300 K": [0.074, 0.74, 7.3, 66], "600 K": [0.071, 0.71, 7.0, 65], "900 K": [0.068, 0.68, 6.8, 63]}}, "fermi_level_above_the_conduction_band_bottom_eV": {"300 K": [-0.09, -0.03, 0.05, 0.25], "600 K": [-0.25, -0.12, 0.01, 0.24], "900 K": [-0.42, -0.24, -0.05, 0.22]}, "conductivity_mass_in_electron_masses": {"300 K": [0.88, 0.89, 0.9, 1.0], "600 K": [0.92, 0.93, 0.94, 1.0], "900 K": [0.97, 0.97, 0.98, 1.1]}, "seebeck_mass_in_electron_masses": {"300 K": [1.3, 1.3, 1.4, 1.5], "600 K": [1.4, 1.4, 1.4, 1.5], "900 K": [1.4, 1.4, 1.4, 1.5]}, "highest_power_factor_over_relaxation_time_1e10_W_per_m_K2_s": {"300 K": 7.4, "600 K": 21, "900 K": 38}, "doping_at_that_power_factor_per_cm3": {"300 K": 1e+20, "600 K": 4e+20, "900 K": 8e+20}, "seebeck_coefficient_at_that_power_factor_microvolt_per_K": {"300 K": -130, "600 K": -130, "900 K": -133}, "gap_of_these_bands_eV": 4.43}, "structure": {"cell": {"a": 3.112, "c": 7.595}, "sites": [["Li", "2a", 0, 0, 0], ["Li", "2c", "1/3", "2/3", 0.25], ["O", "4f", "1/3", "2/3", 0.6494]], "relaxed_in": "r²SCAN", "starting_structure": "a calculated one from the Materials Project"}, "ground_state": {"method": "r²SCAN", "program": "dft", "energy_above_hull_meV_per_atom": 0, "magnetic_order": "none"}, "notes_on_the_results": {"notes": ["The bands are r²SCAN's, corrected by a fit to HSE06's own levels at 62 k-points. Near the edges the fit misses a point that is left out of it by about 1 meV, on average.", "The bands have a gap of 4.43 eV, against a gap of 2.82 eV in r²SCAN with spin–orbit coupling.", "Within 0.3 eV of their bottom, the conduction bands have minima at Γ (one valley)."]}, "run_times": {"this_property": ["r²SCAN+SOC single point with band energies, 2 runs (8 atoms, 192 k-points): 4 s (bands at 57 k-points) and 7 s (bands at 71 k-points) on 16 vCPUs (AMD EPYC).", "r²SCAN+SOC single point with band energies, 3 runs (8 atoms, 192 k-points): from 6 s (bands at 7 k-points) to 10 s (bands at 14 k-points) on 4 vCPUs, summing to 26 s.", "Gaussian-process model of a hybrid's correction to the bands, 3 runs: 1 s each on 4 vCPUs (AMD EPYC), summing to 3 s.", "HSE06+SOC single point with band energies, 2 runs (8 atoms, 108 k-points, light settings): 2.3 min (bands at 20 k-points) and 3.2 min (bands at 28 k-points) on 16 vCPUs (AMD EPYC).", "BoltzTraP2, band interpolation and Boltzmann transport (8 atoms, 5 bands, 134 irreducible k-points): 7 s on 4 vCPUs (AMD EPYC).", "BoltzTraP2, band interpolation and search for valleys (8 atoms, 5 bands, 134 irreducible k-points): 4 s on 4 vCPUs (AMD EPYC).", "Together these used 93 vCPU-minutes."]}}